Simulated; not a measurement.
{"series": "Ions by the loss of NMe2 from Zr(NMe2)2X, in the gas", "what_changes": "the ligand X", "about": "These values are gathered from the members' own records, and the series may have further members that aren't given here. A pair of members is compared in the methods that have both. The methods disagree on it if two put it in opposite orders, each by more than any stated margin, and it's otherwise too close to tell if one is within that margin. Signs are counted likewise. A percentage is null where the mean size is within the margin. Agreement between methods doesn't show that they're right.", "quantities": [{"quantity": "the threshold at 0 K of dissociative attachment, with the electron on what is lost, in eV", "methods_and_checks": ["A threshold is the least energy that an electron has to bring for the parts at rest, with no barrier or resonance calculated, and a negative one means that the step gives out energy. Single points in PySCF, in a triple-zeta basis with diffuse functions (quadruple zeta for CCSD(T)), on ωB97X-D3(BJ) structures, with a shared spin–orbit shift and, unless the value is vertical, zero-point energy. A member may never have been made. Each ion has the lowest form that any start reached. Other isomers weren't searched for, and may lie lower. Thresholds of attachment aren't checked against measurements."], "members": [{"member": "e⁻ + ZrCp(NMe2)2 → ZrCp(NMe2) + NMe2⁻ (X = Cp)", "ωB97M-V": 3.41, "PBE0-D3(BJ)": 3.28, "r²SCAN-D4": 3.2, "B2GP-PLYP-D3(BJ)": 3.48}, {"member": "e⁻ + ZrF(NMe2)2 → ZrF(NMe2) + NMe2⁻ (X = F)", "note": "The methods disagree on the spin of ZrF(NMe2): the singlet is lower in ωB97M-V, by up to 0.04 eV. The relaxed ZrF(NMe2) is taken as the triplet in every method.", "ωB97M-V": 3.6, "PBE0-D3(BJ)": 3.54, "r²SCAN-D4": 3.45, "B2GP-PLYP-D3(BJ)": 3.71}, {"member": "e⁻ + ZrCl(NMe2)2 → ZrCl(NMe2) + NMe2⁻ (X = Cl)", "note": "The methods disagree on the spin of ZrCl(NMe2): the singlet is lower in ωB97M-V, by up to 0.02 eV. The relaxed ZrCl(NMe2) is taken as the triplet in every method.", "ωB97M-V": 3.57, "PBE0-D3(BJ)": 3.51, "r²SCAN-D4": 3.42, "B2GP-PLYP-D3(BJ)": 3.68}, {"member": "e⁻ + Zr(NH2)(NMe2)2 → Zr(NH2)(NMe2) + NMe2⁻ (X = NH2, amido)", "note": "The methods disagree on the spin of Zr(NH2)(NMe2): the triplet is lower in PBE0-D3(BJ) and r²SCAN-D4, by up to 0.04 eV. The relaxed Zr(NH2)(NMe2) is taken as the singlet in every method. In ωB97M-V, Zr(NH2)(NMe2) is a mixture of spins (⟨S²⟩ is 0.56, against 0.00 for a pure singlet), and no energy is corrected for that.", "ωB97M-V": 3.47, "PBE0-D3(BJ)": 3.51, "r²SCAN-D4": 3.43, "B2GP-PLYP-D3(BJ)": 3.65}, {"member": "e⁻ + Zr(NMe2)3 → Zr(NMe2)2 + NMe2⁻ (X = NMe2, dimethylamido)", "note": "The methods disagree on the spin of Zr(NMe2)2: the triplet is lower in r²SCAN-D4, by up to 0.03 eV. The relaxed Zr(NMe2)2 is taken as the singlet in every method. In ωB97M-V, Zr(NMe2)2 is a mixture of spins (⟨S²⟩ is 0.52, against 0.00 for a pure singlet), and no energy is corrected for that.", "ωB97M-V": 3.38, "PBE0-D3(BJ)": 3.4, "r²SCAN-D4": 3.31, "B2GP-PLYP-D3(BJ)": 3.55}, {"member": "e⁻ + Zr(NMe2)2(OH) → Zr(NMe2)(OH) + NMe2⁻ (X = OH, hydroxo)", "note": "The methods disagree on the spin of Zr(NMe2)(OH): the triplet is lower in PBE0-D3(BJ) and r²SCAN-D4, by up to 0.05 eV. The relaxed Zr(NMe2)(OH) is taken as the singlet in every method. In ωB97M-V, Zr(NMe2)(OH) is a mixture of spins (⟨S²⟩ is 0.56, against 0.00 for a pure singlet), and no energy is corrected for that.", "ωB97M-V": 3.44, "PBE0-D3(BJ)": 3.51, "r²SCAN-D4": 3.44, "B2GP-PLYP-D3(BJ)": 3.63}], "agreement": {"margin": 0.05, "all methods": {"on_each_member's_sign": {"agree": 6, "disagree": 0}, "on_each_pair's_order": {"agree": 7, "disagree": 0, "too_close_to_tell": 8}}, "PBE0-D3(BJ) against ωB97M-V": {"on_each_member's_sign": {"agree": 6, "disagree": 0}, "on_each_pair's_order": {"agree": 7, "disagree": 0, "too_close_to_tell": 8}, "mean_difference": -0.02, "mean_absolute_difference_as_percent_of_the_mean_size": 1.8, "mean_absolute_difference_in_changes_between_members_as_percent_of_their_mean_size": 85.7}, "r²SCAN-D4 against ωB97M-V": {"on_each_member's_sign": {"agree": 6, "disagree": 0}, "on_each_pair's_order": {"agree": 7, "disagree": 0, "too_close_to_tell": 8}, "mean_difference": -0.103, "mean_absolute_difference_as_percent_of_the_mean_size": 3.0, "mean_absolute_difference_in_changes_between_members_as_percent_of_their_mean_size": 90.7}, "B2GP-PLYP-D3(BJ) against ωB97M-V": {"on_each_member's_sign": {"agree": 6, "disagree": 0}, "on_each_pair's_order": {"agree": 9, "disagree": 0, "too_close_to_tell": 6}, "mean_difference": 0.138, "mean_absolute_difference_as_percent_of_the_mean_size": 4.0, "mean_absolute_difference_in_changes_between_members_as_percent_of_their_mean_size": 54.0}}}, {"quantity": "the threshold at 0 K of dissociative ionisation, in eV", "methods_and_checks": ["A threshold is the least energy that an electron has to bring for the parts at rest, with no barrier or resonance calculated, and a negative one means that the step gives out energy. Single points in PySCF, in a triple-zeta basis with diffuse functions (quadruple zeta for CCSD(T)), on ωB97X-D3(BJ) structures, with a shared spin–orbit shift and, unless the value is vertical, zero-point energy. A member may never have been made. Each ion has the lowest form that any start reached. Other isomers weren't searched for, and may lie lower. The check that follows covers only the members that are marked as within it. On 16 measured thresholds of dissociative ionisation (of halomethanes, three hydrides and three carbonyls), ωB97M-V is off by a mean of 0.25 eV (2.1%), which passes the limit of 3% that was set beforehand, as do its trends."], "members": [{"member": "e⁻ + ZrCp(NMe2)2 → ZrCp(NMe2)⁺ + NMe2 + 2 e⁻ (X = Cp)", "ωB97M-V": 9.05, "PBE0-D3(BJ)": 8.88, "r²SCAN-D4": 8.82, "B2GP-PLYP-D3(BJ)": 9.11}, {"member": "e⁻ + ZrF(NMe2)2 → ZrF(NMe2)⁺ + NMe2 + 2 e⁻ (X = F)", "ωB97M-V": 10.07, "PBE0-D3(BJ)": 10.02, "r²SCAN-D4": 9.91, "B2GP-PLYP-D3(BJ)": 10.18}, {"member": "e⁻ + ZrCl(NMe2)2 → ZrCl(NMe2)⁺ + NMe2 + 2 e⁻ (X = Cl)", "ωB97M-V": 10.16, "PBE0-D3(BJ)": 10.09, "r²SCAN-D4": 9.98, "B2GP-PLYP-D3(BJ)": 10.26}, {"member": "e⁻ + Zr(NH2)(NMe2)2 → Zr(NH2)(NMe2)⁺ + NMe2 + 2 e⁻ (X = NH2, amido)", "ωB97M-V": 9.6, "PBE0-D3(BJ)": 9.52, "r²SCAN-D4": 9.43, "B2GP-PLYP-D3(BJ)": 9.68}, {"member": "e⁻ + Zr(NMe2)3 → Zr(NMe2)2⁺ + NMe2 + 2 e⁻ (X = NMe2, dimethylamido)", "ωB97M-V": 9.33, "PBE0-D3(BJ)": 9.2, "r²SCAN-D4": 9.14, "B2GP-PLYP-D3(BJ)": 9.34}, {"member": "e⁻ + Zr(NMe2)2(OH) → Zr(NMe2)(OH)⁺ + NMe2 + 2 e⁻ (X = OH, hydroxo)", "ωB97M-V": 9.57, "PBE0-D3(BJ)": 9.49, "r²SCAN-D4": 9.39, "B2GP-PLYP-D3(BJ)": 9.66}], "agreement": {"margin": 0.05, "all methods": {"on_each_member's_sign": {"agree": 6, "disagree": 0}, "on_each_pair's_order": {"agree": 14, "disagree": 0, "too_close_to_tell": 1}}, "PBE0-D3(BJ) against ωB97M-V": {"on_each_member's_sign": {"agree": 6, "disagree": 0}, "on_each_pair's_order": {"agree": 14, "disagree": 0, "too_close_to_tell": 1}, "mean_difference": -0.0967, "mean_absolute_difference_as_percent_of_the_mean_size": 1.0, "mean_absolute_difference_in_changes_between_members_as_percent_of_their_mean_size": 10.0}, "r²SCAN-D4 against ωB97M-V": {"on_each_member's_sign": {"agree": 6, "disagree": 0}, "on_each_pair's_order": {"agree": 14, "disagree": 0, "too_close_to_tell": 1}, "mean_difference": -0.185, "mean_absolute_difference_as_percent_of_the_mean_size": 1.9, "mean_absolute_difference_in_changes_between_members_as_percent_of_their_mean_size": 5.3}, "B2GP-PLYP-D3(BJ) against ωB97M-V": {"on_each_member's_sign": {"agree": 6, "disagree": 0}, "on_each_pair's_order": {"agree": 14, "disagree": 0, "too_close_to_tell": 1}, "mean_difference": 0.075, "mean_absolute_difference_as_percent_of_the_mean_size": 0.8, "mean_absolute_difference_in_changes_between_members_as_percent_of_their_mean_size": 8.1}}}, {"quantity": "the threshold at 0 K of dissociative attachment, with the electron on what remains, in eV", "methods_and_checks": ["A threshold is the least energy that an electron has to bring for the parts at rest, with no barrier or resonance calculated, and a negative one means that the step gives out energy. Single points in PySCF, in a triple-zeta basis with diffuse functions (quadruple zeta for CCSD(T)), on ωB97X-D3(BJ) structures, with a shared spin–orbit shift and, unless the value is vertical, zero-point energy. A member may never have been made. Each ion has the lowest form that any start reached. Other isomers weren't searched for, and may lie lower. Thresholds of attachment aren't checked against measurements."], "members": [{"member": "e⁻ + ZrCp(NMe2)2 → ZrCp(NMe2)⁻ + NMe2 (X = Cp)", "note": "The methods disagree on the spin of ZrCp(NMe2)⁻: the doublet is lower in ωB97M-V, by up to 0.14 eV. The relaxed ZrCp(NMe2)⁻ is taken as the quartet in every method.", "ωB97M-V": 3.66, "PBE0-D3(BJ)": 3.32, "r²SCAN-D4": 3.19, "B2GP-PLYP-D3(BJ)": 3.73}, {"member": "e⁻ + ZrF(NMe2)2 → ZrF(NMe2)⁻ + NMe2 (X = F)", "ωB97M-V": 3.3, "PBE0-D3(BJ)": 3.35, "r²SCAN-D4": 3.3, "B2GP-PLYP-D3(BJ)": 3.48}, {"member": "e⁻ + ZrCl(NMe2)2 → ZrCl(NMe2)⁻ + NMe2 (X = Cl)", "ωB97M-V": 3.11, "PBE0-D3(BJ)": 3.2, "r²SCAN-D4": 3.12, "B2GP-PLYP-D3(BJ)": 3.3}, {"member": "e⁻ + Zr(NH2)(NMe2)2 → Zr(NH2)(NMe2)⁻ + NMe2 (X = NH2, amido)", "note": "In the reference determinant of B2GP-PLYP-D3(BJ), Zr(NH2)(NMe2)⁻ is a mixture of spins (⟨S²⟩ is 0.98, against 0.75 for a pure doublet), which makes B2GP-PLYP-D3(BJ) less sure.", "ωB97M-V": 3.48, "PBE0-D3(BJ)": 3.49, "r²SCAN-D4": 3.45, "B2GP-PLYP-D3(BJ)": 3.67}, {"member": "e⁻ + Zr(NMe2)3 → Zr(NMe2)2⁻ + NMe2 (X = NMe2, dimethylamido)", "note": "In the reference determinant of B2GP-PLYP-D3(BJ), Zr(NMe2)2⁻ is a mixture of spins (⟨S²⟩ is 0.98, against 0.75 for a pure doublet), which makes B2GP-PLYP-D3(BJ) less sure.", "ωB97M-V": 3.49, "PBE0-D3(BJ)": 3.48, "r²SCAN-D4": 3.4, "B2GP-PLYP-D3(BJ)": 3.69}, {"member": "e⁻ + Zr(NMe2)2(OH) → Zr(NMe2)(OH)⁻ + NMe2 (X = OH, hydroxo)", "note": "In the reference determinant of B2GP-PLYP-D3(BJ), Zr(NMe2)(OH)⁻ is a mixture of spins (⟨S²⟩ is 0.91, against 0.75 for a pure doublet), which makes B2GP-PLYP-D3(BJ) less sure.", "ωB97M-V": 3.44, "PBE0-D3(BJ)": 3.47, "r²SCAN-D4": 3.44, "B2GP-PLYP-D3(BJ)": 3.61}], "agreement": {"margin": 0.05, "all methods": {"on_each_member's_sign": {"agree": 6, "disagree": 0}, "on_each_pair's_order": {"agree": 8, "disagree": 4, "too_close_to_tell": 3}}, "PBE0-D3(BJ) against ωB97M-V": {"on_each_member's_sign": {"agree": 6, "disagree": 0}, "on_each_pair's_order": {"agree": 8, "disagree": 3, "too_close_to_tell": 4}, "mean_difference": -0.0283, "mean_absolute_difference_as_percent_of_the_mean_size": 2.6, "mean_absolute_difference_in_changes_between_members_as_percent_of_their_mean_size": 69.9}, "r²SCAN-D4 against ωB97M-V": {"on_each_member's_sign": {"agree": 6, "disagree": 0}, "on_each_pair's_order": {"agree": 8, "disagree": 4, "too_close_to_tell": 3}, "mean_difference": -0.0967, "mean_absolute_difference_as_percent_of_the_mean_size": 2.9, "mean_absolute_difference_in_changes_between_members_as_percent_of_their_mean_size": 80.4}, "B2GP-PLYP-D3(BJ) against ωB97M-V": {"on_each_member's_sign": {"agree": 6, "disagree": 0}, "on_each_pair's_order": {"agree": 11, "disagree": 0, "too_close_to_tell": 4}, "mean_difference": 0.167, "mean_absolute_difference_as_percent_of_the_mean_size": 4.9, "mean_absolute_difference_in_changes_between_members_as_percent_of_their_mean_size": 21.4}}}]}